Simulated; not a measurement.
{"formula": "PbCuScS3", "space_group": "Cmcm", "property": "spin–orbit splittings at the band edges", "method": {"name": "r²SCAN with spin–orbit coupling", "program": "dft", "known_error": "In our tests on 11 semiconductors with no atom heavier than tellurium, r²SCAN's split-off energies were typically 5% under the measured ones (in Carrier and Wei, arXiv:cond-mat/0403409), while its gaps are usually too narrow, and its spin splittings have had only one test against measurement (Sakano et al., arXiv:1205.3005)."}, "notes": ["The bands, and so the gap, were made self-consistent with spin–orbit coupling, with no atom moved.", "The crystal has an inversion, which with time reversal keeps every level twofold, so no band's spins are split.", "Coordinates of k are in the reciprocal axes of the conventional cell.", "The remaining notes are on the crystal's structure and ground state.", "r²SCAN puts Cu's and Ag's filled d levels too high, so such a compound's gap is typically 0.6 to 1.1 eV too narrow, and can close.", "With spin–orbit coupling a gap in r²SCAN is usually too narrow, so it needn't be nearer the real one than the gap without."], "values": {"r²SCAN_gap_without_the_coupling_eV": 1.36, "r²SCAN_gap_with_the_coupling_eV": 1.1, "valence_top_at": "zone-boundary point k = (0, 1, 0)", "conduction_bottom_at": "zone-boundary point k = (0.5, 0.5, 0)", "valence_spin_splitting_meV": 0, "valence_spin_splitting_coefficient_α_eV_Å": 0, "conduction_spin_splitting_meV": 0, "conduction_spin_splitting_coefficient_α_eV_Å": 0}, "structure": {"cell": {"a": 3.802, "b": 12.921, "c": 9.754}, "sites": [["Pb", "4c", 0, 0.25, 0.25], ["Cu", "4c", 0, 0.5322, 0.25], ["Sc", "4a", 0, 0, 0], ["S", "4c", 0, 0.9276, 0.25], ["S", "8f", 0, 0.3674, 0.5572]], "relaxed_in": "r²SCAN", "starting_structure": "a calculated one, made by putting other elements into a structure from the Materials Project or the Crystallography Open Database and relaxing it with the learned potential PET-OMat"}, "ground_state": {"method": "r²SCAN", "program": "dft", "energy_above_hull_meV_per_atom": 0, "magnetic_order": "none"}, "notes_on_the_results": {"notes": ["Without the coupling, neither edge is a threefold level that lies clear of the other bands, so no split-off energy is given."]}, "run_times": {"this_property": ["r²SCAN+SOC single point with band energies (12 atoms, 48 k-points, with a search for the band edges over many further k-points): 8 s on 16 vCPUs (Intel Xeon)."]}}